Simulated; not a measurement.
{"formula": "Ir3InB", "space_group": "Pm-3m", "property": "Mössbauer parameters", "of": {"nucleus": "193Ir"}, "method": {"name": "r²SCAN", "program": "dft", "known_error": "These runs use's own PAW data, which differ from the ground state's."}, "notes": ["Spin–orbit coupling is left out, which can move the gradients at and beside Ir and In. In our tests it moved some heavy elements' by next to nothing, and Bi's in Bi₂Se₃ by over half."], "values": {"sites": {"Ir": {"isomer_shift_mm_per_s": -1.41, "quadrupole_splitting_mm_per_s": -2.07, "Vzz_1e21_V_per_m2": -13.4, "asymmetry": 0, "Vzz_axis": "along ⟨100⟩ (towards a neighbouring B)"}}}, "structure": {"cell": {"a": 4.14}, "sites": [["Ir", "3c", 0, 0.5, 0.5], ["In", "1a", 0, 0, 0], ["B", "1b", 0.5, 0.5, 0.5]], "relaxed_in": "r²SCAN", "starting_structure": "a calculated one from the Alexandria database"}, "ground_state": {"method": "r²SCAN", "program": "dft", "energy_above_hull_meV_per_atom": 106, "magnetic_order": "none"}, "notes_on_the_results": {"notes": ["The parameters are for atoms at rest. Velocities are for the γ ray of 73 keV. The splitting has the sign of eQVzz, for the ground level's tabulated quadrupole moment Q of +751 mb (Stone, IAEA, INDC(NDS)-0833, 2021).", "By Löwdin's projections in the DFT code, Ir's d orbitals hold 8.00 electrons, and dxy + dx²−y² − (dxz + dyz)/2 − dz² is +0.43, with z along the axis of Vzz. These counts move charge from anions to cations, so they compare only between sites with like neighbours, and to about 0.03 electron. A positive imbalance makes Vzz more positive, but uneven p orbitals, which aren't counted, often outweigh it.", "The isomer shift is against Ir metal, from the density at the nucleus by a straight line that is fitted to the measured shifts of 7 sites. So few sites make the known error itself unsure, and five of them are complex ions, which we calculated in salts of our own choice."]}, "run_times": {"this_property": ["r²SCAN single point with electric field gradients (5 atoms, 5,488 k-points): 16 s on 4 vCPUs (Intel Xeon).", "r²SCAN single point with electric field gradients on a coarser k-mesh as a check (5 atoms, 2,916 k-points): 9 s on 4 vCPUs (Intel Xeon).", "r²SCAN single point (5 atoms, 1,372 k-points): 9 s on 4 vCPUs (Intel Xeon).", "Together these used 2.3 vCPU-minutes."]}}